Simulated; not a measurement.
{"formula": "CrPt9In2", "space_group": "P4/mmm", "property": "magnetic moments under pressure", "method": {"name": "r²SCAN, from cells of slightly less and more volume with the shape and atoms relaxed, at 0 K", "program": "dft", "known_error": "In our tests of r²SCAN on three strongly magnetic metals, the net moment's fall with pressure was within 12% of the measured one in two of them, but three times too small in YFe₂, and in 29 crystals whose d ln m/d ln V was 1 or more, another meta-GGA found no magnetic order in half, and typically differed by a factor of two in the rest."}, "notes": ["The values leave out spin–orbit coupling.", "The remaining notes are on the crystal's structure and ground state.", "r²SCAN puts the magnetic metals Cr, Fe and Co too low in energy beside many of their compounds, so one that has been made can seem unstable, most of all where that element is among its competing phases.", "r²SCAN can give a metal moments that are too large, or that the real one lacks, and can choose the wrong order."], "caution": "Some of these results are doubtful; see the notes after them.", "values": {"log_moment_slope_with_log_volume": 1.03, "hydrostatic_bulk_modulus_GPa": 224}, "structure": {"cell": {"a": 3.978, "c": 11.916}, "sites": [["Cr", "1a", 0, 0, 0], ["Pt", "1c", 0.5, 0.5, 0], ["Pt", "2e", 0, 0.5, 0.5], ["Pt", "2h", 0.5, 0.5, 0.3291], ["Pt", "4i", 0, 0.5, 0.1578], ["In", "2g", 0, 0, 0.3309]], "relaxed_in": "r²SCAN", "starting_structure": "a calculated one from the Alexandria database"}, "ground_state": {"method": "r²SCAN", "program": "dft", "energy_above_hull_meV_per_atom": 3, "magnetic_order": "antiferromagnetic", "kind_of_order_is_decided_in_this_method": false}, "notes_on_the_results": {"notes": ["With 2% less and more volume (steps of 0.02 in ln V), and the shape and atoms relaxed, in the same magnetic order, the pressure changes by +4.72 and −4.23 GPa, which is a bulk modulus of 224 GPa. Each 1% of volume changes a by 0.33% and c by 0.33%.", "The integral of the spin density's size, which is 0.31 μB per atom, changes by −2.08% when squeezed and by +2.03% when stretched, so d ln m/d ln V is 1.03.", "Its elastic constants didn't settle whether the structure is mechanically stable, and these results are for it with its symmetry kept.", "The remaining notes are on the crystal's structure and ground state.", "The magnetic order is undecided, since the lowest states are too close to rank with confidence."]}, "run_times": {"this_property": ["r²SCAN relaxation in a fixed cell, 5 runs (24 atoms, 324 k-points, spin-polarised): from 42 s (2 steps) to 4.3 min (4 steps) on 16 vCPUs, summing to 13 min."]}}